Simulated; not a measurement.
{"material": "A free film of non-polar orthorhombic (Pbcn) HfO2 with (111) faces, 5 layers of cations thick, at its crystal's own lattice, with 4 × (H2O taken up) on each face of the cell", "series": ["A free film of HfO2 with faces that come from the fluorite cube's {111}, 5 layers of cations thick, at its crystal's own lattice, with 4 × (H2O taken up) on each face of the cell. What changes is the phase and its face.", "A free film of non-polar orthorhombic (Pbcn) HfO2 with (111) faces, 5 layers of cations thick, at its crystal's own lattice, with both faces ended alike. What changes is the ending.", "A free film of non-polar orthorhombic (Pbcn) HfO2 with (111) faces, 5 layers of cations thick, at its crystal's own lattice, with n × (H2O taken up) on each face of the cell. What changes is the number n.", "A free film of a compound in the phase non-polar orthorhombic (Pbcn) with (111) faces, 5 layers of cations thick, at its crystal's own lattice, with 4 × (H2O taken up) on each face of the cell. What changes is the compound."], "method": "Plane-wave PAW DFT in VASP 6.6.1, with static nuclei and a 600 eV cutoff, on a neutral periodic film of Hf20O48H16 with 14 Å of vacuum and a dipole correction. It was cut from the crystal's r²SCAN+rVV10 structure (indexed on a cell of 4.899, 5.708 and 5.204 Å at 90.0°, 90.0° and 90.0°), with a face of 7.148 × 7.523 Å at 116.5°. Energies are on a 1×2 k-mesh that is shifted off Γ. Levels are on a 2×2 one with Γ, which can miss a band's edge, and so are HSE06's energies, as differences from r²SCAN+rVV10's. One-shot HSE06 is HSE06's energy and levels on r²SCAN+rVV10's orbitals, without self-consistency. There is no vibrational energy, substrate or electrode. The learned potential PET-MAD, with an electrostatic term of ours, relaxed 755 arrangements of a face on 1 cut of the crystal, with the inside held, and then 48 whole films. It also relaxed 5 starts made from the forms that like films take at another thickness or strain, in a smaller cell or in a like compound. With steps from PET-MAD, r²SCAN+rVV10 relaxed 6 structures, and this is the lowest that keeps the phase. The others ended +0.00, +0.00, +0.00, +0.05 and +0.06 eV from it. No larger cell was searched, and no other phase unless this film or a like one fell into it. Every atom was free, with no symmetry. The other functionals' values are single points on that structure and on its crystal's. By our own marks, a film keeps its phase if at most a twentieth of its middle layers' bonds break, as few are new, and as vectors they lie within 0.35 Å of the crystal's on average. A bond that moves by over 1.2 Å counts as broken.", "known_errors": ["r²SCAN+rVV10's adsorption energies of water, with no vibrations, against 10 heats measured on oxides' powders: 39% off on average (our mark is 25%), and 10 are too large in size; the changes between them are 59% off (mark 50%), and 26 of 33 go the right way. This missed our marks.", "r²SCAN+rVV10's adsorption energies of water and ammonia, with no vibrations, against 6 from thermal desorption off single faces of TiO2 and MgO: 24% off on average (our mark is 25%), and 5 are too large in size; the changes between them are 40% off (mark 50%), and 6 of 6 go the right way. This met our marks.", "r²SCAN+rVV10's surface energies with water, against 7 measured on powders: 62% off on average (our mark is 25%), and 0 are too large in size; the changes between them are 92% off (mark 50%), and 13 of 17 go the right way. This missed our marks.", "The crystals' ionisation energies in HSE06, one-shot or self-consistent, against 9 from photoemission on oxides and GaN: 7% off on average (our mark is 10%), and 3 are too large in size; the changes between them are 71% off (mark 50%), and 24 of 27 go the right way. This missed our marks.", "A search with twice the effort, from another seed, found a lower form, by over 0.02 J/m², in 3 of 34 films with an ending or moved ions that keep their phase. The largest gain was 0.09 J/m², or 8% of their mean surface energy.", "The records give the forms so found, but a film with no such start may have missed as much.", "With hydrogen on the faces, the levels depend on which of several nearly tied arrangements is lowest. In 33 of our first 94 watered films with several forms, those within 0.1 eV of each other differed by over 0.5 eV in the vacuum's step, and by up to 1.9 eV, or 30% of an ionisation energy.", "In PBEsol, Quantum ESPRESSO's energies for each area differ from VASP's by 1.1% on average, in 82 of our bare films.", "On average over the 348 of our bare HfO2 films that had both, one-shot HSE06 differs from self-consistent HSE06 by 0.3% in the energy for each area, +0.05 eV (+0.6%) in the ionisation energy and +0.13 eV (+2.5%) in the gap.", "Another code, our DFT code, with its own PAW files, puts the polar, antipolar and tetragonal crystals' r²SCAN+rVV10 energies over the monoclinic's within 2.1 meV per cation of VASP's, and within 3.5%."], "doubts": ["Some of these results are doubtful; see the notes after them."], "thickness_at_the_crystal's_density_nm": 1.51, "r²SCAN+rVV10_phase": "Of the 42 bonds that its middle has as cut, it has broken 0, and it has made 0 new. As vectors they lie 0.01 Å from the crystal's. The coordination there is 5.9. So it keeps its phase.", "energies": {"about": "The film's energy over that of its crystal and the gases, for the area of its two faces, so it's their mean. The cell takes up 8 H2O, as free molecules at 0 K.", "surface_energy_J_per_m2": {"r²SCAN+rVV10": -0.304, "r²SCAN": -0.336, "PBEsol": -0.418, "LDA": -0.717, "one-shot HSE06": -0.238}, "the_compound's_usual_phase": "monoclinic (P2₁/c)", "the_film's_energy_over_that_phase's_crystal_and_the_gases_meV_per_cation": {"r²SCAN+rVV10": 29.0, "r²SCAN": -8.2, "PBEsol": 7.6, "LDA": -30.4, "one-shot HSE06": -6.0}, "its_own_crystal's_part_of_that_meV_per_cation": {"r²SCAN+rVV10": 120.4, "r²SCAN": 92.7, "PBEsol": 133.1, "LDA": 184.9, "one-shot HSE06": 65.4}, "coverage": "8.31 × (H2O taken up) per nm²", "energy_of_the_change_from_the_bare_film_eV": {"for": "each (H2O taken up)", "r²SCAN+rVV10": -1.51, "r²SCAN": -1.369, "PBEsol": -1.343, "LDA": -1.718, "one-shot HSE06": -1.196, "methods_agree_on_the_sign": "yes"}}, "r²SCAN+rVV10_stress": {"about": "The film's stress beyond its crystal's, as the mean of its two faces. It's positive where a face would shrink, and x is along the cell's first axis.", "surface_stress_N_per_m": {"xx": 0.09, "yy": 0.15, "xy": -0.26}}, "levels_eV": {"the_top's_vacuum_over_the_bottom's": {"r²SCAN+rVV10": -0.42, "r²SCAN": -0.42, "PBEsol": -0.43, "LDA": -0.45}, "about_the_edges": "Against the vacuum beside each face. The film's own edges are its last filled and first empty levels, wherever in the film they lie. The crystal's edges are those of the bulk, placed by the mean potential at the middle layers' cations, so they leave out surface states and confinement.", "the_film's_own_edges": {"r²SCAN+rVV10": {"top": {"ionisation_energy": 6.85, "electron_affinity": 1.48}, "bottom": {"ionisation_energy": 7.27, "electron_affinity": 1.9}, "gap": 5.37}, "one-shot HSE06": {"top": {"ionisation_energy": 7.6, "electron_affinity": 1.0}, "bottom": {"ionisation_energy": 8.03, "electron_affinity": 1.42}, "gap": 6.6}}, "the_crystal's_edges": {"r²SCAN+rVV10": {"top": {"ionisation_energy": 6.88, "electron_affinity": 1.5}, "bottom": {"ionisation_energy": 7.3, "electron_affinity": 1.92}, "gap": 5.39}, "one-shot HSE06": {"top": {"ionisation_energy": 7.62, "electron_affinity": 1.02}, "bottom": {"ionisation_energy": 8.04, "electron_affinity": 1.45}, "gap": 6.59}}, "change_in_the_crystal's_ionisation_energy_from_the_bare_film_as_the_faces'_mean": {"r²SCAN+rVV10": -0.78, "one-shot HSE06": -0.77, "methods_agree_on_the_sign": "yes"}}, "r²SCAN+rVV10_structure": {"about": "Coordinations are Hoppe's effective ones, with their weighted bond lengths. An anion's charge is Bader's, with its hydrogens'. A face's anions are those down to 1.2 Å under its outer layer of cations.", "space_group_within_0.05_A": "P1", "its_cut_leaves_two_like_faces": true, "the_crystal": {"coordination": 5.9, "bond_A": 2.081, "bader_charge_e": 2.67, "anions": ["8 O on 3 cations at 2.09 Å, -1.33 e"]}, "layers_of_cations_from_the_top": {"coordination": [5.8, 5.9, 5.9, 5.9, 5.8], "bond_A": [2.08, 2.08, 2.081, 2.081, 2.078], "bader_charge_e": [2.67, 2.67, 2.67, 2.67, 2.67]}, "spacings_between_them_A": [3.03, 3.025, 3.029, 3.025], "their_changes_from_the_crystal's_percent": [0.2, 0.0, 0.1, 0.0], "each_face's_anions_and_any_foreign_ones_inside": {"top": ["1 O on 2 cations at 2.00 Å, -1.29 e", "4 O on 3 cations at 2.10 Å, -1.34 e", "2 OH on 1 cation at 2.05 Å, -0.68 e", "2 OH on 2 cations at 2.12 Å, -0.68 e", "1 OH2 on 0 cations, -0.01 e", "1 OH2 on 1 cation at 2.28 Å, +0.00 e"], "bottom": ["1 O on 2 cations at 1.97 Å, -1.26 e", "5 O on 3 cations at 2.10 Å, -1.34 e", "2 OH on 1 cation at 2.07 Å, -0.68 e", "2 OH on 2 cations at 2.14 Å, -0.69 e", "1 OH2 on 0 cations, -0.01 e", "1 OH2 on 1 cation at 2.27 Å, +0.02 e"]}, "cell_A": [[7.148, 0.0, 0.0], [-3.358, 6.731, 0.0], [0.0, 0.0, 33.2]], "fractional_positions": {"H": "0.9875 0.1538 0.7897; 0.9982 0.8285 0.7525; 0.0167 0.1162 0.7443; 0.1586 0.6268 0.7421; 0.7159 0.9182 0.7419; 0.3791 0.6386 0.7380; 0.5009 0.0330 0.7189; 0.8941 0.5457 0.7108; 0.4744 0.2731 0.2612; 0.8786 0.2970 0.2523; 0.7330 0.5411 0.2341; 0.2308 0.7120 0.2290; 0.0429 0.7710 0.2228; 0.8011 0.9032 0.2211; 0.5933 0.7130 0.2198; 0.2755 0.4439 0.2164", "O": "0.9508 0.0502 0.7700; 0.2298 0.5402 0.7385; 0.0338 0.7657 0.7303; 0.6043 0.8553 0.7222; 0.4354 0.1079 0.7057; 0.0662 0.1424 0.6946; 0.8672 0.4312 0.6925; 0.4610 0.4962 0.6728; 0.2753 0.7338 0.6640; 0.8598 0.7840 0.6467; 0.6957 0.0970 0.6411; 0.3115 0.1203 0.6306; 0.0947 0.3857 0.6149; 0.7135 0.4153 0.6042; 0.5394 0.7226 0.5993; 0.1237 0.7757 0.5804; 0.9429 0.0120 0.5733; 0.5288 0.0677 0.5547; 0.3549 0.3734 0.5499; 0.9740 0.4014 0.5399; 0.7568 0.6656 0.5234; 0.3748 0.6941 0.5136; 0.2036 0.0015 0.5082; 0.7886 0.0562 0.4900; 0.6060 0.2920 0.4820; 0.1914 0.3479 0.4632; 0.0179 0.6539 0.4588; 0.6351 0.6826 0.4490; 0.4201 0.9448 0.4321; 0.0392 0.9757 0.4225; 0.8655 0.2807 0.4172; 0.4491 0.3356 0.3985; 0.2655 0.5711 0.3911; 0.8519 0.6290 0.3735; 0.6834 0.9335 0.3685; 0.2982 0.9614 0.3574; 0.0881 0.2276 0.3394; 0.7061 0.2567 0.3321; 0.5269 0.5609 0.3254; 0.1150 0.6126 0.3079; 0.9323 0.8483 0.2981; 0.5192 0.9096 0.2835; 0.3370 0.2066 0.2751; 0.9541 0.2312 0.2653; 0.7275 0.4432 0.2538; 0.3271 0.5457 0.2368; 0.1852 0.8190 0.2323; 0.7388 0.7701 0.2103", "Hf": "0.1369 0.9212 0.6768; 0.1436 0.4125 0.6751; 0.5908 0.8125 0.6619; 0.5874 0.3096 0.6600; 0.8074 0.6974 0.5838; 0.8086 0.1950 0.5837; 0.2590 0.5930 0.5708; 0.2601 0.0913 0.5703; 0.4697 0.4739 0.4927; 0.4713 0.9753 0.4925; 0.9226 0.8726 0.4796; 0.9243 0.3723 0.4794; 0.1340 0.7570 0.4019; 0.1308 0.2543 0.4002; 0.5813 0.6511 0.3889; 0.5857 0.1535 0.3883; 0.8001 0.5400 0.3120; 0.7920 0.0267 0.3108; 0.2585 0.9243 0.2970; 0.2514 0.4337 0.2951"}}, "notes_on_the_results": {"doubts": ["The bare film that its change counts from is only metastable, 0.27 J/m² over one that has left the phase, in r²SCAN+rVV10.", "Some of its molecules are on no cation, and can turn at little cost, so its levels and the vacuum's step are those of just one of many nearly tied arrangements."]}, "run_times": ["a crystal's r²SCAN+rVV10 relaxation in VASP, with steps from PET-MAD, 2 runs (12 atoms): 415 to 473 s each on 16 vCPUs (AMD EPYC).", "a search of the faces with the learned potential PET-MAD, 5 runs (60 to 84 atoms): 134 to 803 s each on 16 vCPUs (AMD EPYC, Intel Xeon).", "a film's r²SCAN+rVV10 relaxation in VASP, with steps from PET-MAD, 5 runs (60 to 84 atoms): 542 to 1,140 s each on 16 vCPUs (AMD EPYC, Intel Xeon).", "a film's r²SCAN+rVV10 relaxation in VASP, with steps from PET-MAD, 5 runs (84 atoms): 724 to 941 s each on 32 vCPUs (AMD EPYC, Intel Xeon).", "relaxations with the learned potential PET-MAD, 5 runs (60 to 84 atoms): 36 to 100 s each on 8 vCPUs (AMD EPYC, Intel Xeon).", "a film's single points in VASP, in r²SCAN+rVV10, r²SCAN, PBEsol and the LDA, with Bader's charges by critic2 (84 atoms): 838 s on 32 vCPUs (AMD EPYC).", "a film's one-shot HSE06 single point in VASP, after one in r²SCAN+rVV10 (84 atoms): 1,277 s on 32 vCPUs (AMD EPYC).", "a crystal's single points in VASP, in r²SCAN+rVV10, r²SCAN, PBEsol and the LDA, with Bader's charges by critic2 (12 atoms): 211 s on 8 vCPUs (AMD EPYC).", "a crystal's one-shot HSE06 single point in VASP, after one in r²SCAN+rVV10, 3 runs (12 atoms): 135 to 242 s each on 8 vCPUs (AMD EPYC).", "a crystal's single points in VASP, in r²SCAN+rVV10, r²SCAN, PBEsol and the LDA, with Bader's charges by critic2, 2 runs (12 atoms): 176 to 228 s each on 16 vCPUs (AMD EPYC).", "a film's single points in VASP, in r²SCAN+rVV10, r²SCAN, PBEsol and the LDA, with Bader's charges by critic2 (60 atoms): 1,316 s on 16 vCPUs (Intel Xeon).", "a film's one-shot HSE06 single point in VASP, after one in r²SCAN+rVV10 (60 atoms): 1,336 s on 16 vCPUs (AMD EPYC).", "a molecule's r²SCAN+rVV10 relaxation in VASP, and its single points in the other functionals (3 atoms): 457 s on 16 vCPUs (AMD EPYC)."]}